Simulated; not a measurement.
{"formula": "La2Pd5Sn3", "space_group": "Ibam", "property": "electric field gradients and quadrupole couplings", "method": {"name": "r²SCAN", "program": "our DFT code", "known_error": "In our tests on 74 crystals, 83 quadrupole couplings of various elements lay typically 10% from the measured ones, and within 25% four times in five, though small ones can be far off."}, "notes": ["The gradients are for atoms at rest. Vzz is the tensor's principal value of largest size. A coupling is the size of eQVzz/h, for the isotope's tabulated quadrupole moment Q (Stone, IAEA, INDC(NDS)-0833, 2021). A site's number counts its element's sites in the structure's order.", "Spin–orbit coupling is left out, which can move the gradients at and beside Sn. In our tests it moved some heavy elements' by next to nothing, and Bi's in Bi₂Se₃ by over half."], "caution": "Some of these results are doubtful; see the notes after them.", "values": {"sites": {"La": {"Vzz_1e21_V_per_m2": -1.65, "asymmetry": 0.86, "Vzz_axis": "along c", "isotope": "139La", "quadrupole_coupling_size_MHz": 8.21, "highest_NQR_line_MHz": 1.62}, "Pd1": {"Vzz_1e21_V_per_m2": 8.17, "asymmetry": 0.4, "isotope": "105Pd", "quadrupole_coupling_size_MHz": 130, "highest_NQR_line_MHz": 38.0}, "Pd2": {"Vzz_1e21_V_per_m2": -1.91, "asymmetry": 0.85, "isotope": "105Pd", "quadrupole_coupling_size_MHz": 30.4, "highest_NQR_line_MHz": 8.25}, "Pd3": {"Vzz_1e21_V_per_m2": -6.26, "asymmetry": 1.0, "isotope": "105Pd", "quadrupole_coupling_size_MHz": 100.0, "highest_NQR_line_MHz": 26.5}, "Sn1": {"Vzz_1e21_V_per_m2": 15.0, "asymmetry": 0.4}, "Sn2": {"Vzz_1e21_V_per_m2": 4.56, "asymmetry": 0.89}}}, "structure": {"cell": {"a": 11.008, "b": 12.595, "c": 6.333}, "sites": [["La", "8j", 0.2303, 0.1283, 0], ["Pd", "4a", 0, 0, 0.25], ["Pd", "8g", 0, 0.284, 0.25], ["Pd", "8j", 0.1667, 0.397, 0], ["Sn", "4b", 0.5, 0, 0.25], ["Sn", "8j", 0.1022, 0.8566, 0]], "relaxed_in": "r²SCAN", "starting_structure": "a calculated one from the Alexandria database"}, "ground_state": {"method": "r²SCAN", "program": "our DFT code", "energy_above_hull_meV_per_atom": 53, "magnetic_order": "none"}, "notes_on_the_results": {"notes": ["The gradient at Pd1, Pd2 and Pd3 is what is left of large parts that cancel. In our repeats of gradients over 0.3 × 10²¹ V/m² that passed our other checks, our DFT code's and VASP's sizes differed by over a quarter at 3 of 36 sites of Pd and 12 of 55 of Pt.", "At Pd1, Pd2, Pd3, Sn1 and Sn2, a coarser mesh of k-points may change the gradient by up to a quarter, or by 0.04 × 10²¹ V/m² where it is small.", "Where the asymmetry is near 1, Vzz's sign and axis say little."]}, "run_times": {"this_property": ["Our DFT code, r²SCAN single point with electric field gradients, 2 runs (20 atoms): 43 s (256 k-points) and 54 s (500 k-points) on 16 vCPUs (Intel Xeon)."]}}